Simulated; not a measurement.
{"formula": "Ta3C2", "space_group": "R-3c", "property": "plasma frequency and Fermi velocity", "method": {"name": "r²SCAN", "program": "The DFT code and BoltzTraP2 26.3.1", "known_error": "In our tests on 28 metals, its plasma frequencies missed the measured ones by 13% in the median and were mostly too high, most of all in the magnets Fe and FeSn, at 1.7 and 2.6 times the measured."}, "notes": ["BoltzTraP2 interpolated the bands from 189 irreducible k-points. The sums over the Fermi surface are at 300 K, without spin–orbit coupling. The plasma frequency is Drude's, unscreened. All electrons are taken to have one mean free path λ, which isn't calculated. Correlations that make electrons heavier are left out."], "caution": "The crystal's structure or ground state is in some doubt; see the notes after the results.", "values": {"plasma_frequency_eV": 3.92, "rms_fermi_velocity_1e5_m_per_s": 3.82, "resistivity_times_mean_free_path_1e-16_ohm_m2": 13.2, "lowest_plasma_frequency_eV": 3.32, "highest_plasma_frequency_eV": 4.9, "resistivity_times_mean_free_path_along_best_axis_1e-16_ohm_m2": 8.66, "resistivity_times_mean_free_path_along_worst_axis_1e-16_ohm_m2": 17.9}, "structure": {"cell": {"a": 5.448, "c": 14.924}, "sites": [["Ta", "18e", 0.3261, 0, 0.25], ["C", "12c", 0, 0, 0.1598]], "relaxed_in": "r²SCAN", "starting_structure": "a calculated one from the Alexandria database"}, "ground_state": {"method": "r²SCAN", "program": "dft", "energy_above_hull_meV_per_atom": 61, "magnetic_order": "none"}, "notes_on_the_results": {"notes": ["The plasma frequency is 3.32 eV in the ab plane and 4.90 along c, with a root mean square of 3.92. On their own k-mesh, these sums have 0.52 states per eV and atom at the Fermi level.", "The resistivity times λ is 17.9 × 10⁻¹⁶ Ω m² in the ab plane and 8.66 along c, with a harmonic mean of 13.2.", "The remaining notes are on the crystal's structure and ground state.", "Another structure of this formula, one from Alexandria in space group R-3m, lies 57 meV per atom below the crystal."]}, "run_times": {"this_property": ["r²SCAN single point with band energies (10 atoms, 7×7×7 k-mesh, bands at 85 k-points): 14 s on 4 vCPUs (AMD EPYC).", "r²SCAN single point with band energies, 2 runs (10 atoms, 7×7×7 k-mesh): 7 s (bands at 189 k-points) and 11 s (bands at 320 k-points) on 16 vCPUs (AMD EPYC).", "BoltzTraP2, band interpolation and Boltzmann transport, 2 runs (10 atoms, 4 bands): 5 s (85 irreducible k-points) and 6 s (189 irreducible k-points) on 4 vCPUs (AMD EPYC).", "Together these used 6.5 vCPU-minutes."]}}